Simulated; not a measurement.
{"formula": "Mn2RhAu", "space_group": "Pmmm", "property": "electric field gradients and quadrupole couplings", "method": {"name": "r²SCAN", "program": "dft", "known_error": "These runs use the DFT code's usual PAW data, as the ground state did."}, "notes": ["The gradients are for atoms at rest. Vzz is the tensor's principal value of largest size. A coupling is the size of eQVzz/h, for the isotope's tabulated quadrupole moment Q (Stone, IAEA, INDC(NDS)-0833, 2021).", "Spin–orbit coupling is left out, which can move the gradients at and beside Au. In our tests it moved some heavy elements' by next to nothing, and Bi's in Bi₂Se₃ by over half.", "The gradients are those of the magnetic state, whose order, uneven filling of the orbitals or slight distortion can give a site a gradient or an asymmetry that the structure's symmetry forbids. Where it makes a site's atoms differ, the largest is given. An NQR line leaves out the hyperfine field of that order, which would split it.", "The remaining notes are on the crystal's structure and ground state.", "r²SCAN can give a metal moments that are too large, or that the real one lacks, and can choose the wrong order.", "r²SCAN's large moments on Mn made several metals' volumes over 5% too large in our tests."], "caution": "Some of these results are doubtful; see the notes after them.", "values": {"sites": {"Mn": {"Vzz_1e21_V_per_m2": -1.51, "asymmetry": 0.93, "isotope": "55Mn", "quadrupole_coupling_size_MHz": 12.0, "highest_NQR_line_MHz": 3.21}, "Rh": {"Vzz_1e21_V_per_m2": 3.96, "asymmetry": 0.71}, "Au": {"Vzz_1e21_V_per_m2": -16.4, "asymmetry": 0.56, "Vzz_axis": "along c (towards a neighbouring Rh)", "isotope": "197Au", "quadrupole_coupling_size_MHz": 217, "highest_NQR_line_MHz": 114}}}, "structure": {"cell": {"a": 2.895, "b": 3.619, "c": 5.702}, "sites": [["Mn", "2q", 0, 0, 0.2327], ["Rh", "1f", 0.5, 0.5, 0], ["Au", "1h", 0.5, 0.5, 0.5]], "relaxed_in": "r²SCAN", "starting_structure": "a calculated one from the Alexandria database"}, "ground_state": {"method": "r²SCAN", "program": "dft", "energy_above_hull_meV_per_atom": 0, "magnetic_order": "antiferromagnetic"}, "notes_on_the_results": {"notes": ["By Löwdin's projections in the DFT code, Au's d orbitals hold 9.67 electrons, and dxy + dx²−y² − (dxz + dyz)/2 − dz² is +0.03, with z along the axis of Vzz. These counts move charge from anions to cations, so they compare only between sites with like neighbours, and to about 0.03 electron. A positive imbalance makes Vzz more positive, but uneven p orbitals, which aren't counted, often outweigh it.", "The gradient at Au is less sure than the known error says. Those of linear gold(I) were 11 to 38% too small, and those of square-planar gold(III) up to 1.9 mm/s off, most of all where the measured one is near zero.", "At Mn and Rh, a coarser mesh of k-points may change the gradient by up to a quarter, or by 0.04 × 10²¹ V/m² where it is small.", "Where the asymmetry is near 1, Vzz's sign and axis say little.", "The remaining notes are on the crystal's structure and ground state.", "The crystal's relaxation began in space group P4/mmm with 4 atoms in the primitive cell, and didn't keep that symmetry."]}, "run_times": {"this_property": ["r²SCAN single point with electric field gradients (8 atoms, 3,200 k-points, spin-polarised): 51 s on 16 vCPUs (Intel Xeon).", "r²SCAN single point with electric field gradients on a coarser k-mesh as a check (8 atoms, 1,536 k-points, spin-polarised): 35 s on 16 vCPUs (Intel Xeon).", "r²SCAN single point (8 atoms, 720 k-points, spin-polarised): 33 s on 16 vCPUs (AMD EPYC).", "Together these used 32 vCPU-minutes."]}}